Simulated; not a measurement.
{"formula": "Ni3Sn2S2", "space_group": "R-3m", "property": "pair of antisites", "of": {"defect": "Ni and Sn on each other's sites", "ends_as": "another defect, in which an exchanged atom lies far from the site that it was given", "charge": 0}, "method": {"name": "r²SCAN supercell, relaxed in a fixed cell", "program": "dft", "known_error": "It wasn't checked against measurement; in our tests larger cells changed it by up to 0.52 eV, and may change it by more where the two atoms aren't neighbours or leave their sites."}, "notes": ["Two nearby atoms of unlike elements, from among Ni and Sn, were exchanged in a supercell of 56 atoms that repeats every 10.8 Å, and all atoms were relaxed in the fixed cell.", "An element's sites are numbered in the order in which the structure lists them.", "The values leave out spin–orbit coupling."], "structure": {"cell": {"a": 5.503, "c": 13.048}, "sites": [["Ni", "9d", 0.5, 0, 0.5], ["Sn", "3a", 0, 0, 0], ["Sn", "3b", 0, 0, 0.5], ["S", "6c", 0, 0, 0.2794]], "relaxed_in": "r²SCAN", "starting_structure": "a measured one from the Crystallography Open Database"}, "values": {"energy_to_exchange_two_nearby_atoms_eV": 3.69}, "ground_state": {"method": "r²SCAN", "program": "dft", "energy_above_hull_meV_per_atom": 1, "magnetic_order": "none"}, "notes_on_the_results": {"notes": ["The cheapest pair that stays exchanged is Ni–Sn1 (4.73 Å), whose exchange takes 3.69 eV.", "The exchanged Ni ends 1.5 Å from the site that it was given, so the energy is that of what the swap turns into, and not of a plain pair of antisites. The distances that shorten by 0.4 Å or more, to under 3.6 Å, are 2 Ni–S from 3.25 to 2.17 Å, 1 Ni–S from 3.25 to 2.27 Å, 1 Ni–Sn from 3.85 to 2.66 Å, 1 S–S from 3.47 to 2.95 Å, 1 Ni–Ni from 4.73 to 3.51 Å and 1 Ni–S from 3.98 to 3.46 Å. In all, 1 Ni and 1 S move by 0.8 to 1.5 Å.", "A learned potential (PET-OMat) gave DFT its first guesses. It also pushed the atoms around this pair to look for other minima, and the lowest that it reached in that way led DFT to the same energy as another starting structure. Also relaxed: Ni–Sn2 (4.77 Å), 0.37 eV higher; Ni–Sn2 (4.63 Å) from its first guess, 0.48 eV higher; Ni–Sn2 (4.63 Å) from a pushed guess, 0.53 eV higher. That comparison is only on the relaxation's coarser k-points. Ni–Sn1 (2.69 Å) and Ni–Sn2 (2.75 Å) don't count, since on relaxing one of the two atoms goes back to its own site. But the exchange of Ni–Sn1 (2.69 Å) then leaves another defect, with an atom of Ni 2.3 Å from the nearest Ni site. That takes only about 1.5 eV, on the relaxation's k-points and with no further check, so the crystal may disorder more easily than its swap suggests."]}, "run_times": {"this_property": ["The learned potential PET-OMat, relaxations of a supercell with an antisite pair, 2 runs (56 atoms): 42 s (2 defect positions) and 77 s (3 defect positions) on 16 vCPUs (AMD EPYC).", "r²SCAN relaxation in a fixed cell, 13 runs (56 atoms, 16 k-points): from 49 s (4 steps) to 2.0 min (15 steps) on 16 vCPUs (Intel Xeon), summing to 19 min.", "r²SCAN single point, 13 runs (56 atoms): from 60 s (16 k-points, spin-polarised) to 11 min (196 k-points) on 16 vCPUs (Intel Xeon), summing to 30 min.", "r²SCAN single point, 2 runs (7 atoms): 4 s (128 k-points) and 24 s (1,568 k-points) on 4 vCPUs (Intel Xeon Platinum 8488C).", "Together these used 14 vCPU-hours.", "Its runs, timed or not, include those on the perfect crystal."]}}